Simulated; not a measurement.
{"material": "amorphous Be₀.₆Mg₀.₄O₀.₇₃N₀.₁₈ on monolayer MoS₂", "family": "amorphous insulators on monolayer channels", "design": {"channel": "MoS2", "host": "Be", "guest": "Mg", "share": 0.4, "nitrogen": 0.2}, "what": "one cell of amorphous Be₀.₆Mg₀.₄O₀.₇₃N₀.₁₈", "formula": "Be46Mg31N14O56", "method": "Quenched from the melt with the learned potential PET-MAD, which also gave the vibrations, and relaxed with its cell in r²SCAN (our DFT code). The gap with vibrations is from one snapshot, so its difference from the gap at rest is noisy. A gap is at Γ. It passes over one filled level for every 20 anions, and up to as many empty ones that are spread over fewer than ten atoms. The optical permittivity is from r²SCAN in VASP.", "check_against_measurements": {"summary": "This method failed its check, against 20 barriers for holes by photoemission on MoS₂ and WS₂ of one or more layers. A change of insulator was 1.31 eV off (root mean square), where 0.5 was allowed and predicting no change gives 1.28. The values were 1.0 eV off, and the worst, one each of TiO₂ and ZnO, 2.5 eV. Three changes of channel on silica were 0.95 eV off, against 0.57. Six conduction edges by internal photoemission were from 0.4 eV too low to 1.4 eV too high. These figures are from before hydrogen was tethered to the anions in the melt. The channel's gap, which the barrier for electrons subtracts, is unchecked, as are the density, the permittivity and the bonds.", "properties": {}}, "caveats": ["By our own rule, a cell is partly crystallised if its cations' strongest Bragg peak is over half a perfect crystal's. Glassy ones have 0.15 to 0.4 of it, and some lie between.", "The hybrid's gaps of these glasses can miss those of real films by about 2 eV either way. Silica's is 9.9 eV against a measured 8.9 (Afanas'ev and Stesmans, 2000)."], "quench_ps": 14.7, "partly_crystallised": false, "density_g_cm3": 2.578, "optical_permittivity_zz": 3.069, "gap_ev": {"r2scan": 2.995, "hse06": 3.88, "dielectric_dependent_pbe0": 5.236, "dielectric_dependent_pbe0_with_vibrations": 5.117}, "cations": {"Be": {"anions_around": 3.413, "median_bond_angstrom": 1.613}, "Mg": {"anions_around": 4.677, "median_bond_angstrom": 2.069}}, "largest_force_left_ev_angstrom": 0.017, "structure_from_learned_potential": {"lattice_angstrom": [[11.342, 0.0, 0.0], [0.0, 11.342, 0.0], [0.0, 0.0, 11.342]], "sites_fractional": [["O", 0.5422, 0.3362, 0.1196], ["Be", 0.6119, 0.1693, 0.8666], ["Be", 0.1433, 0.0624, 0.4049], ["Mg", 0.0312, 0.6412, 0.8807], ["Be", 0.0503, 0.879, 0.5331], ["Be", 0.6688, 0.6666, 0.1487], ["O", 0.9422, 0.4837, 0.8649], ["O", 0.1877, 0.552, 0.9066], ["Be", 0.2303, 0.2792, 0.055], ["O", 0.6403, 0.6599, 0.5258], ["N", 0.7394, 0.0071, 0.5875], ["O", 0.6663, 0.0508, 0.9339], ["Be", 0.4281, 0.1487, 0.0181], ["Mg", 0.7681, 0.3084, 0.1456], ["O", 0.904, 0.9364, 0.9979], ["Mg", 0.474, 0.6012, 0.5107], ["O", 0.6735, 0.8526, 0.42], ["O", 0.1374, 0.5174, 0.149], ["N", 0.9601, 0.7713, 0.5396], ["O", 0.8707, 0.0208, 0.7936], ["Be", 0.6271, 0.0979, 0.6068], ["O", 0.0939, 0.3241, 0.5899], ["O", 0.9225, 0.6013, 0.266], ["Be", 0.5135, 0.4091, 0.5804], ["Mg", 0.2803, 0.6518, 0.3834], ["Be", 0.4477, 0.4197, 0.0677], ["Mg", 0.4918, 0.7577, 0.8034], ["O", 0.9491, 0.2156, 0.8905], ["Mg", 0.3451, 0.4781, 0.8533], ["Mg", 0.4183, 0.7219, 0.1603], ["Mg", 0.2301, 0.9063, 0.2179], ["Mg", 0.8787, 0.15, 0.4608], ["N", 0.614, 0.6437, 0.8606], ["O", 0.6443, 0.9272, 0.1404], ["O", 0.5315, 0.0896, 0.5061], ["N", 0.4303, 0.2872, 0.5726], ["Be", 0.5092, 0.9641, 0.1626], ["Be", 0.3545, 0.6095, 0.6821], ["O", 0.351, 0.661, 0.8092], ["O", 0.759, 0.1354, 0.1232], ["O", 0.2922, 0.1696, 0.9973], ["Be", 0.7318, 0.6989, 0.8071], ["Be", 0.1423, 0.4877, 0.3754], ["Mg", 0.015, 0.4855, 0.5529], ["Be", 0.0038, 0.2963, 0.9931], ["Be", 0.1791, 0.4733, 0.0225], ["Mg", 0.1176, 0.4109, 0.8142], ["N", 0.8816, 0.3938, 0.6546], ["O", 0.5185, 0.4438, 0.4366], ["Be", 0.7952, 0.5625, 0.2862], ["O", 0.1973, 0.277, 0.1968], ["Mg", 0.216, 0.1596, 0.6916], ["O", 0.7605, 0.83, 0.8403], ["Mg", 0.9807, 0.4543, 0.2091], ["Be", 0.1078, 0.8788, 0.7687], ["Be", 0.8915, 0.888, 0.8515], ["N", 0.8084, 0.64, 0.6956], ["Be", 0.5651, 0.5841, 0.9737], ["Be", 0.0796, 0.2923, 0.4583], ["Be", 0.5684, 0.324, 0.9708], ["O", 0.6888, 0.2989, 0.9046], ["N", 0.4174, 0.2232, 0.313], ["O", 0.7354, 0.2797, 0.484], ["O", 0.0401, 0.5907, 0.6941], ["O", 0.7656, 0.7255, 0.0857], ["Be", 0.1653, 0.6647, 0.1359], ["N", 0.431, 0.492, 0.6748], ["O", 0.5003, 0.4563, 0.9429], ["Mg", 0.0154, 0.7218, 0.3632], ["Mg", 0.5746, 0.5123, 0.2867], ["Mg", 0.7331, 0.8694, 0.0046], ["Mg", 0.579, 0.4867, 0.7837], ["Mg", 0.5518, 0.9083, 0.5414], ["Be", 0.0026, 0.969, 0.09], ["Be", 0.9844, 0.1059, 0.7953], ["O", 0.1168, 0.5925, 0.4527], ["O", 0.2791, 0.7133, 0.0505], ["N", 0.5059, 0.0997, 0.1191], ["Be", 0.6424, 0.0653, 0.0808], ["Mg", 0.7838, 0.7662, 0.5493], ["Be", 0.466, 0.0355, 0.7535], ["Be", 0.1515, 0.8145, 0.0068], ["Be", 0.492, 0.2197, 0.1921], ["O", 0.0644, 0.9488, 0.4147], ["Be", 0.7451, 0.9666, 0.4517], ["Mg", 0.3192, 0.9138, 0.6064], ["N", 0.4957, 0.9045, 0.7106], ["N", 0.4672, 0.6787, 0.347], ["Mg", 0.0314, 0.2165, 0.2415], ["Be", 0.7585, 0.3681, 0.5886], ["O", 0.045, 0.394, 0.3719], ["O", 0.2894, 0.0842, 0.5498], ["N", 0.2773, 0.3189, 0.781], ["O", 0.1782, 0.7348, 0.2627], ["O", 0.2684, 0.4705, 0.3304], ["Mg", 0.7508, 0.8518, 0.2563], ["Be", 0.2857, 0.1897, 0.2631], ["N", 0.4112, 0.8898, 0.2265], ["O", 0.9852, 0.801, 0.7903], ["Mg", 0.2229, 0.0179, 0.9198], ["O", 0.9357, 0.1542, 0.6356], ["Be", 0.7817, 0.3293, 0.3593], ["Be", 0.8476, 0.0545, 0.6649], ["O", 0.4862, 0.2233, 0.9155], ["Be", 0.7042, 0.5789, 0.6173], ["O", 0.1054, 0.0433, 0.7921], ["Be", 0.9029, 0.5257, 0.7326], ["O", 0.1536, 0.8666, 0.6321], ["O", 0.654, 0.4464, 0.6315], ["O", 0.1953, 0.8266, 0.8741], ["Be", 0.2368, 0.4223, 0.2002], ["O", 0.0607, 0.7129, 0.0411], ["O", 0.9734, 0.0546, 0.1975], ["Mg", 0.9241, 0.7201, 0.1359], ["O", 0.0605, 0.1713, 0.4133], ["O", 0.2339, 0.0661, 0.3005], ["Be", 0.6119, 0.7124, 0.3917], ["Be", 0.2607, 0.6922, 0.9083], ["O", 0.8584, 0.2299, 0.304], ["Be", 0.9689, 0.2855, 0.6354], ["O", 0.1287, 0.3447, 0.9816], ["N", 0.7426, 0.4336, 0.2753], ["Be", 0.9594, 0.9565, 0.3121], ["O", 0.3473, 0.0826, 0.7975], ["Be", 0.8391, 0.1067, 0.2344], ["O", 0.551, 0.6089, 0.1089], ["Mg", 0.8395, 0.3464, 0.8346], ["O", 0.9408, 0.3208, 0.1079], ["O", 0.1383, 0.9393, 0.0682], ["Be", 0.3489, 0.2154, 0.8573], ["O", 0.3146, 0.6682, 0.567], ["Be", 0.4073, 0.153, 0.5524], ["O", 0.3144, 0.4167, 0.0759], ["O", 0.5865, 0.122, 0.7351], ["Mg", 0.6722, 0.9624, 0.7738], ["Mg", 0.833, 0.0985, 0.9644], ["Mg", 0.1428, 0.6931, 0.5957], ["Mg", 0.3672, 0.3602, 0.4157], ["Mg", 0.5604, 0.2544, 0.4359], ["Be", 0.364, 0.3578, 0.6747], ["O", 0.6959, 0.6648, 0.2875], ["O", 0.8236, 0.0153, 0.3533], ["O", 0.4043, 0.8864, 0.459], ["Mg", 0.3982, 0.0354, 0.3608], ["Be", 0.4335, 0.818, 0.3463], ["O", 0.9254, 0.8361, 0.2591], ["Be", 0.9413, 0.7158, 0.6763]]}, "structure_after_r2scan": {"lattice_angstrom": [[11.519, -0.217, -0.201], [-0.217, 11.466, -0.07], [-0.201, -0.07, 11.03]], "sites_fractional": [["O", 0.5361, 0.3484, 0.1316], ["Be", 0.6135, 0.1644, 0.8763], ["Be", 0.1812, 0.073, 0.4294], ["Mg", 0.0362, 0.6121, 0.8759], ["Be", 0.0487, 0.8848, 0.535], ["Be", 0.6637, 0.6622, 0.1619], ["O", 0.8976, 0.5103, 0.8774], ["O", 0.1712, 0.5126, 0.8854], ["Be", 0.2387, 0.2741, 0.0603], ["O", 0.6229, 0.6691, 0.5285], ["N", 0.7277, 0.0087, 0.5866], ["O", 0.6707, 0.0521, 0.938], ["Be", 0.4381, 0.1438, 0.0259], ["Mg", 0.7744, 0.3049, 0.122], ["O", 0.8968, 0.931, 0.0043], ["Mg", 0.4634, 0.6019, 0.5011], ["O", 0.6786, 0.849, 0.408], ["O", 0.1315, 0.5098, 0.1394], ["N", 0.9575, 0.7768, 0.5282], ["O", 0.8678, 0.0241, 0.7939], ["Be", 0.6219, 0.1002, 0.6042], ["O", 0.0752, 0.3434, 0.6167], ["O", 0.9196, 0.6067, 0.2573], ["Be", 0.5044, 0.4137, 0.5699], ["Mg", 0.2773, 0.6619, 0.3773], ["Be", 0.4446, 0.4277, 0.069], ["Mg", 0.4939, 0.756, 0.795], ["O", 0.9446, 0.2192, 0.8858], ["Mg", 0.3353, 0.4798, 0.8545], ["Mg", 0.421, 0.7127, 0.1547], ["Mg", 0.2321, 0.9022, 0.2091], ["Mg", 0.9517, 0.1157, 0.4642], ["N", 0.612, 0.6458, 0.8552], ["O", 0.6471, 0.9307, 0.1392], ["O", 0.5237, 0.0913, 0.5028], ["N", 0.4271, 0.2871, 0.566], ["Be", 0.5159, 0.9635, 0.1556], ["Be", 0.3463, 0.6154, 0.6798], ["O", 0.3455, 0.6656, 0.8128], ["O", 0.7717, 0.1345, 0.1354], ["O", 0.3047, 0.1657, 0.0105], ["Be", 0.7292, 0.7015, 0.8002], ["Be", 0.1425, 0.4941, 0.3844], ["Mg", 0.9992, 0.4957, 0.5572], ["Be", 0.0086, 0.2817, 0.9985], ["Be", 0.172, 0.4557, 0.0128], ["Mg", 0.1337, 0.3614, 0.7986], ["N", 0.8623, 0.3988, 0.661], ["O", 0.5124, 0.4475, 0.4263], ["Be", 0.7991, 0.5532, 0.2854], ["O", 0.2022, 0.2781, 0.2026], ["Mg", 0.2274, 0.1363, 0.698], ["O", 0.7567, 0.8321, 0.8352], ["Mg", 0.9713, 0.453, 0.2146], ["Be", 0.1048, 0.8894, 0.766], ["Be", 0.8872, 0.8918, 0.8501], ["N", 0.8015, 0.6483, 0.6847], ["Be", 0.5656, 0.5837, 0.9698], ["Be", 0.0898, 0.3092, 0.4811], ["Be", 0.5692, 0.3283, 0.9809], ["O", 0.6967, 0.3013, 0.9408], ["N", 0.4146, 0.2224, 0.3101], ["O", 0.7152, 0.29, 0.4792], ["O", 0.0255, 0.6075, 0.6944], ["O", 0.7567, 0.7358, 0.1076], ["Be", 0.1673, 0.6609, 0.1232], ["N", 0.4141, 0.4963, 0.6643], ["O", 0.4994, 0.4538, 0.9391], ["Mg", 0.0191, 0.722, 0.3543], ["Mg", 0.5968, 0.4718, 0.2762], ["Mg", 0.725, 0.865, 0.0023], ["Mg", 0.5618, 0.493, 0.7762], ["Mg", 0.556, 0.9058, 0.5332], ["Be", 0.9934, 0.955, 0.1124], ["Be", 0.9822, 0.1094, 0.7904], ["O", 0.1148, 0.6019, 0.4543], ["O", 0.2843, 0.6894, 0.0455], ["N", 0.5222, 0.1042, 0.1308], ["Be", 0.6536, 0.0666, 0.0907], ["Mg", 0.7823, 0.7604, 0.5346], ["Be", 0.468, 0.0307, 0.755], ["Be", 0.1154, 0.8256, 0.9884], ["Be", 0.4938, 0.225, 0.1965], ["O", 0.0596, 0.9788, 0.434], ["Be", 0.7484, 0.9666, 0.4501], ["Mg", 0.3259, 0.894, 0.598], ["N", 0.4949, 0.9034, 0.7066], ["N", 0.4586, 0.6873, 0.3403], ["Mg", 0.0436, 0.2251, 0.2545], ["Be", 0.7403, 0.3738, 0.5877], ["O", 0.0455, 0.4002, 0.3859], ["O", 0.285, 0.0761, 0.5443], ["N", 0.2919, 0.3014, 0.7809], ["O", 0.1759, 0.7357, 0.2544], ["O", 0.2634, 0.4789, 0.3347], ["Mg", 0.7656, 0.8623, 0.2496], ["Be", 0.2838, 0.1844, 0.263], ["N", 0.4113, 0.8887, 0.2052], ["O", 0.9833, 0.8185, 0.7877], ["Mg", 0.2223, 0.0196, 0.9319], ["O", 0.9341, 0.1576, 0.6378], ["Be", 0.7933, 0.3126, 0.3663], ["Be", 0.8372, 0.0617, 0.6636], ["O", 0.4943, 0.2202, 0.9228], ["Be", 0.6894, 0.5867, 0.615], ["O", 0.1036, 0.0478, 0.7953], ["Be", 0.875, 0.5336, 0.7374], ["O", 0.155, 0.8718, 0.6323], ["O", 0.6396, 0.4538, 0.6297], ["O", 0.1982, 0.8373, 0.8777], ["Be", 0.2316, 0.4269, 0.1999], ["O", 0.0598, 0.7076, 0.0276], ["O", 0.9824, 0.0636, 0.2071], ["Mg", 0.921, 0.7174, 0.1196], ["O", 0.1116, 0.1925, 0.431], ["O", 0.2406, 0.0582, 0.2996], ["Be", 0.6016, 0.7037, 0.3844], ["Be", 0.2739, 0.7256, 0.9114], ["O", 0.8846, 0.2195, 0.3397], ["Be", 0.9467, 0.2947, 0.6413], ["O", 0.133, 0.3189, 0.9796], ["N", 0.7699, 0.4166, 0.2687], ["Be", 0.9718, 0.9627, 0.3125], ["O", 0.3538, 0.072, 0.8074], ["Be", 0.8532, 0.1109, 0.2489], ["O", 0.5506, 0.6047, 0.1061], ["Mg", 0.8329, 0.3549, 0.8482], ["O", 0.9492, 0.312, 0.1133], ["O", 0.1249, 0.9378, 0.0674], ["Be", 0.3625, 0.2074, 0.8608], ["O", 0.3128, 0.6888, 0.5692], ["Be", 0.4027, 0.1516, 0.5425], ["O", 0.313, 0.4176, 0.0748], ["O", 0.5859, 0.1231, 0.7381], ["Mg", 0.6722, 0.9646, 0.7694], ["Mg", 0.84, 0.0925, 0.9706], ["Mg", 0.1381, 0.7003, 0.5998], ["Mg", 0.3621, 0.3605, 0.4039], ["Mg", 0.5531, 0.2534, 0.4364], ["Be", 0.3636, 0.3519, 0.6704], ["O", 0.6888, 0.6327, 0.299], ["O", 0.8363, 0.0033, 0.3544], ["O", 0.4057, 0.894, 0.4451], ["Mg", 0.4124, 0.0365, 0.3379], ["Be", 0.4321, 0.8232, 0.3333], ["O", 0.9515, 0.8489, 0.235], ["Be", 0.939, 0.7221, 0.6746]]}, "run_times": ["r²SCAN and HSE06 on the channel in our DFT code, 2 runs (3 to 12 atoms): 8 to 30 s each on 16 vCPUs (AMD EPYC, Intel Xeon).", "melt, quench and vibrations of the glass with PET-MAD, 6 runs (147 atoms): 3,149 to 3,360 s each on 4 vCPUs (AMD EPYC).", "r²SCAN relaxation of the glass in our DFT code, 6 runs (147 atoms): 102 to 812 s each on 16 vCPUs (AMD EPYC, Intel Xeon).", "levels of the glass in our DFT code, once with HSE06 and twice with dielectric-dependent PBE0, 6 runs (147 atoms): 258 to 689 s each on 16 vCPUs (AMD EPYC, Intel Xeon).", "melt and quench of the film with PET-MAD, 16 runs (174 atoms): 2,611 to 4,003 s each on 4 vCPUs (AMD EPYC).", "relaxation of the sheet on the film with PET-MAD and D3, 16 runs (210 atoms): 623 to 987 s each on 4 vCPUs (AMD EPYC).", "r²SCAN+rVV10 relaxation of the stack in our DFT code, 16 runs (210 atoms): 82 to 425 s each on 16 vCPUs (AMD EPYC, Intel Xeon)."]}